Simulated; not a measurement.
{"formula": "CsZnZrTe3", "space_group": "P2_1/m", "property": "band gap", "method": {"name": "HSE06, without phonons or spin–orbit coupling", "program": "dft", "known_error": "In our tests HSE06 left no gap in two magnets that are measured to have one of about 1 eV or more."}, "notes": ["The calculation keeps the crystal's symmetry, so it could miss a gap that needs orbitals or charges to order, or atoms to pair.", "The remaining notes are on the crystal's structure and ground state.", "r²SCAN+rVV10 can give a metal moments that are too large, or that the real one lacks, and can choose the wrong order."], "caution": "The crystal's structure or ground state is in some doubt; see the notes after the results.", "structure": {"cell": {"a": 10.106, "b": 4.224, "c": 10.589, "beta": 113.88}, "sites": [["Cs", "2e", 0.1986, 0.25, 0.2453], ["Zn", "2e", 0.0799, 0.25, 0.6033], ["Zr", "2e", 0.6389, 0.25, 0.1197], ["Te", "2e", 0.1445, 0.25, 0.8678], ["Te", "2e", 0.5288, 0.25, 0.8231], ["Te", "2e", 0.7876, 0.25, 0.4479]], "relaxed_in": "r²SCAN+rVV10", "starting_structure": "a calculated one from the Open Quantum Materials Database"}, "values": {"band_gap_eV": 0.0, "sizes_of_the_largest_moments_within_atomic_spheres_μB": {"Zr": 0.58}}, "ground_state": {"method": "r²SCAN+rVV10", "program": "dft", "energy_above_hull_meV_per_atom": 35, "band_gap_eV": 0.0, "band_gap_with_spin_orbit_eV": 0.0, "magnetic_order": "antiferromagnetic"}, "notes_on_the_results": {"notes": ["The bands touch, cross or nearly do, so any gap is under 0.05 eV.", "The band edges aren't followed once the gap has closed, so how far the bands overlap or have crossed is unknown.", "The remaining notes are on the crystal's structure and ground state.", "The ground state's bands, in r²SCAN+rVV10, touch or overlap only slightly, and that functional can close a real gap."]}, "run_times": {"this_property": ["HSE06 single point with band energies, 2 runs (24 atoms, 15 k-points, spin-polarised): 4.5 min (bands at 11 k-points) and 4.8 min (bands at 12 k-points) on 32 vCPUs (Intel Xeon)."]}}